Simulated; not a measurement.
{"formula": "Cu2CdSnTe2Se2", "space_group": "Fmm2", "property": "surface energy and work function", "of": {"face": "(0 1 0)", "terminations": ["CdSnSe2, with Cu2Te2 at 2.13 Å beneath it as cut", "Cu2Te2, with CdSnSe2 at 2.14 Å beneath it as cut"]}, "method": {"name": "r²SCAN+rVV10 on a slab", "program": "dft", "known_error": "In our r²SCAN tests, work functions were 0.2 eV too low on average and up to 0.7 (37 faces of 16 crystals), and five elements' mean surface energies within 21% of measurement; compounds' are untested."}, "notes": ["The surface stress is rough: in our test on one face of a metal, it went from 0.8 to 1.9 N/m with the mesh and the thickness.", "The cut breaks 4.0 Cu–Se (2.43 Å), 2.0 Cd–Te (2.81 Å) and 2.0 Sn–Te (2.76 Å) bonds per nm², for the two new faces together.", "The slab's two sides differ, so its energy and stress are their means, and any pair of numbers is in the order of the terminations.", "The slab is bare and stoichiometric. A learned potential (PET-OMat) chose its cut and starting positions, from which r²SCAN+rVV10 relaxed it, with its middle held. A reconstruction may have been missed, and no other thickness was tried.", "The values leave out spin–orbit coupling.", "The remaining notes are on the crystal's structure and ground state.", "r²SCAN+rVV10 puts Cu's and Ag's filled d levels too high, so such a compound's gap is typically 0.6 to 1.1 eV too narrow, and can close."], "values": {"mean_surface_energy_J_per_m2": 0.49, "work_function_eV": [5.1, 5.37], "mean_tensile_surface_stress_averaged_over_directions_N_per_m": 0.9, "outer_atoms_move_out_from_slab_middle_A": [{"Cd": -0.47, "Sn": 0.36, "Se": -0.02}, {"Te": {"least": 0.15, "greatest": 0.4}, "Cu": -0.63}]}, "structure": {"cell": {"a": 8.509, "b": 8.541, "c": 11.839}, "sites": [["Cu", "8b", 0.25, 0.25, 0], ["Cd", "4a", 0, 0, 0.2267], ["Sn", "4a", 0, 0, 0.7333], ["Te", "8c", 0, 0.2505, 0.881], ["Se", "8d", 0.242, 0, 0.5982]], "relaxed_in": "r²SCAN+rVV10", "starting_structure": "a calculated one from the Open Quantum Materials Database", "slab": {"atoms": 24, "thickness_A": 12.8, "surface_cell": {"a": 7.29, "b": 7.29, "gamma": 108.6}}}, "ground_state": {"method": "r²SCAN+rVV10", "program": "dft", "energy_above_hull_meV_per_atom": 32, "magnetic_order": "none"}, "run_times": {"this_property": ["The learned potential PET-OMat, first guess at the structure, which DFT may not use (8 atoms): 8 s on 4 vCPUs (Intel Xeon).", "The learned potential PET-OMat, screening and relaxations of candidate slabs, 3 runs (at most 112 atoms): from 36 s (1 face) to 3.3 min (13 faces) on 16 vCPUs, summing to 5.0 min.", "r²SCAN+rVV10 relaxation in a fixed cell, 4 runs (cell with vacuum): from 71 s (24 atoms, 36 k-points, 5 steps) to 6.3 min (48 atoms, 20 k-points, 8 steps) on 16 vCPUs (AMD EPYC), summing to 14 min.", "r²SCAN+rVV10 single point, 7 runs: from 25 s (8 atoms, 1,024 k-points) to 3.4 min (48 atoms, 40 k-points, cell with vacuum) on 16 vCPUs (AMD EPYC), summing to 12 min.", "r²SCAN+rVV10 single point with band energies, 2 runs (cell with vacuum): 87 s (24 atoms, 81 k-points, bands at 20 k-points) and 4.3 min (48 atoms, 40 k-points, bands at 17 k-points) on 16 vCPUs (AMD EPYC).", "Together these used 9.8 vCPU-hours.", "These runs were for 4 cuts of its faces together."]}}